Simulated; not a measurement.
{"formula": "K3Fe2O4", "space_group": "Fdd2", "property": "effective masses", "method": {"name": "r²SCAN+U without spin–orbit coupling or phonons, as the bare bands' conductivity masses, averaged over each edge's carriers at 300 K", "program": "The DFT code and BoltzTraP2 26.3.1"}, "notes": ["A carrier's mass is the harmonic mean over directions.", "The distance to the next band is the least at one k-point, among the states within 0.1 eV of the edge.", "A density-of-states mass is that of one band with both spins which would hold as many carriers.", "The moments are held in their order, which a real crystal may have lost at 300 K. Another order, even of nearly the same energy, can halve or double a heavy mass.", "Values are capped at 50 mₑ. A heavier mass is only rough, and the interpolation's noise can make it far too light.", "These masses can depend strongly on the U, and with the same U two codes differed by a quarter in one of our tests. Real carriers in such a crystal may hop as small polarons, which are left out.", "Coordinates of k are in the reciprocal axes of the conventional cell.", "The remaining notes are on the crystal's structure and ground state.", "In our tests on oxides, the gap in r²SCAN with a U missed measured ones by 0.5 eV on average, and was about as often too wide as too narrow.", "r²SCAN+U can choose the wrong magnetic order, or give one to a crystal that really has none.", "With a U, an order of the d orbitals can distort a crystal far more than it really does."], "caution": "Some of these results are doubtful; see the notes after them.", "values": {"electron_mass_mₑ": 1.1, "electron_masses_by_direction_mₑ": {"along b": 1.0, "along a": 1.1, "along c": 1.1}, "electron_density_of_states_mass_mₑ": 0.56, "effective_density_of_conduction_states_at_300_K_per_cm3": 1.1e+19, "conduction_bottom_at": "Γ", "distance_to_the_next_conduction_band_of_its_spin_eV": 0.0, "distance_to_the_conduction_bottom_of_the_other_spin_eV": 0.06, "hole_mass_mₑ": "over 50", "hole_masses_by_direction_mₑ": {"along b": "over 50", "along a": "over 50", "along c": "over 50"}, "hole_density_of_states_mass_mₑ": 27, "effective_density_of_valence_states_at_300_K_per_cm3": 3.5e+21, "valence_top_at": "near k = (0.11, 0.5, 0)", "distance_to_the_next_valence_band_of_its_spin_eV": 0.0, "distance_to_the_valence_top_of_the_other_spin_eV": 1.28}, "structure": {"cell": {"a": 5.985, "b": 11.438, "c": 16.758}, "sites": [["K", "8a", 0, 0, 0], ["K", "8a", 0, 0, 0.218], ["K", "8a", 0, 0, 0.606], ["Fe", "8a", 0, 0, 0.414], ["Fe", "8a", 0, 0, 0.8001], ["O", "16b", 0.0159, 0.1825, 0.1121], ["O", "16b", 0.1201, 0.1188, 0.7343]], "relaxed_in": "r²SCAN+U (U = 2.5 eV on Fe)", "starting_structure": "a measured one from the Crystallography Open Database"}, "ground_state": {"method": "r²SCAN+U", "program": "dft", "energy_above_hull_meV_per_atom": 36, "magnetic_order": "ferrimagnetic"}, "notes_on_the_results": {"notes": ["Holes, whose edge lies at a point near k = (0.11, 0.5, 0): 50 mₑ along b, 120 along a and 630 along c, with a harmonic mean of 100. Their density-of-states mass, that of one band with both spins which would hold as many carriers as all their valleys do, is 27.0 mₑ. At the edge's own wavevector, the next band of its spin lies 0.03 eV lower. Among the states within 0.1 eV of the edge, that vertical distance falls to zero. The other spin's edge lies about 1.28 eV lower.", "The remaining notes are on the crystal's structure and ground state.", "The crystal's relaxation began in space group Fddd with 18 atoms in the primitive cell, and didn't keep that symmetry.", "The lowest calculated mixture of competing phases rests on the fitted energy of Fe, with which that metal's compounds are usually off by 0.1 eV for each of its atoms, and seldom by over 0.3. Alloys and other metal-rich compounds of Fe are left out in r²SCAN+U, and one of them might lower the mixture."], "on_the_method": {"known_error": "We have no test on magnets or on bands as narrow as its holes', whose masses depend strongly on the functional and the U, and whose real carriers often hop as small polarons."}}, "run_times": {"this_property": ["r²SCAN+U single point with band energies, 6 runs (18 atoms, 160 k-points, spin-polarised): from 29 s (bands at 1 k-point) to 87 s (bands at 320 k-points) on 16 vCPUs (AMD EPYC), summing to 5.4 min.", "BoltzTraP2, band interpolation and Boltzmann transport (18 atoms, 9 bands, 159 irreducible k-points): 6 s on 4 vCPUs (Intel Xeon).", "Together these used 87 vCPU-minutes."]}}